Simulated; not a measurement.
{"subject": "A step of wet etching: the Si–N bond of Si(NH₂)₂(OH)–NHSiH₃, attacked in water by water, with 4 further water molecules", "context": "The cluster is a free molecule that stands for one site of silicon nitride, with no lattice to hold it. The etchant is met in rinses and every aqueous bath. Clusters and etchants are crossed systematically, so this needn't be a workable etch, and one step's rate isn't a film's etch rate.", "cluster_smiles": "N[Si:1](N)(O)[NH:2][SiH3]", "etchant_smiles": "[OH2:3]", "numbered_atoms": "1 is the centre, 2 leaves it, and 3 or an atom like it attacks. Protons on N, O, S and halogens are free to move, so the names are of the starting forms.", "total_charge": 0, "method": {"search": "A learned potential (OrbMol-v2), with a correction for the solvent that we fitted to DFT, searched at random for the complexes, intermediates and saddles, with protons passing directly or by way of the other molecules. It kept only paths on which the named etchant breaks the named bond, though a water may bind the centre too, and which leave the cluster's other bonds whole. So an attack by another of the molecules, on another bond or on a capping group may be faster. Most of that search ran on a quicker network that we taught to copy the potential, which then refined the lowest. All structures are closed shells, so no path by way of radicals, or of the solid's own electrons and holes, was searched.", "structures_and_vibrations": "B3LYP-D4 in PySCF, in a C-PCM continuum of water with SMD's radii (but at least 2 Å for metals), then converged the lowest candidates, followed each saddle downhill to both its ends by relaxations in short steps, and gave the vibrations, by differences of its forces. Its basis is def2-SVP on H to F, and def2-TZVP on heavier atoms without the main groups' f functions, with diffuse functions on N, chalcogens and halogens. Every structure, vibration and energy here is from DFT or beyond. ", "energies": "Final energies are single points by PySCF, in the def2-TZVPD basis with density fitting, in SMD's continuum of water at 25 °C, with SMD18's radii for Br and I and at least 2 Å for each metal. Elements past Kr have def2's scalar-relativistic core potentials, and there is no other relativity, no spin–orbit coupling and no counterpoise correction. The second continuum is C-PCM, with 1.2 times the van der Waals radii (1.32 Å for H, and at least 2.4 Å for metals) and no surface tensions. The values in a vacuum are on the same structures. There most ions with two or more negative charges don't bind their last electrons, which only the basis holds in. CCSD(T) is a composite estimate of its basis limit in a vacuum, with ωB97M-V's solvation energy added: Hartree–Fock in quadruple zeta, MP2's correlation extrapolated from triple and quadruple zeta (both by PySCF), and Psi4's DLPNO-CCSD(T) less its local MP2 in triple zeta, with its normal cut-offs, but for a tight one on pairs and looser ones on triples. The bases are jun-cc-pV(n+d)Z for H, B to F and Al to Cl, cc-pwCVnZ for the d block, and aug-cc-pwCVnZ less its highest diffuse shell for the heavier p block, with core potentials from Cu on. The d block's outer cores and the heavier p block's d shells are correlated, and other cores are frozen. On 14 small reactions of ours, the local approximation was 0.014 eV (0.6% of their mean size) from canonical CCSD(T) on average, and at most 0.04 eV (3%), and bound every complex a little too weakly.", "charges_and_bond_orders": "Charges, Wiberg's bond orders (both in intrinsic atomic orbitals) and frontier levels are ωB97M-V's in SMD. Atoms are numbered by their lines in that point's own structure, and angles are in degrees.", "free_energies": "A free energy adds to each method's energy the zero-point and thermal terms of a rigid rotor and harmonic oscillator, with Grimme's free-rotor entropy for soft modes, at 1 mol/L. Each state is the lowest arrangement that was found for it, with no symmetry number or entropy of conformers, so values are for one bond. Changes of conformer and of hydrogen bonds, the moves of protons away from an intermediate's centre or within the reactants' and products' complexes, and a metal's uptake of water are all taken to be fast.", "barriers_and_rates": "The barrier is the largest rise in free energy along the path, from the separate reactants, their complex, or any intermediate that is reached before that rise's top. B3LYP-D4, with estimated thermal terms, judges which minima off the path are so reached. But where such a minimum seemed deep enough to raise the barrier, and its way in lay within about 30 kJ/mol of that top, ωB97M-V at 25 °C settles it for all methods. Every method's barrier is along the path that is lowest by ωB97M-V, which needn't be its own lowest. Rates are Eyring's, with no tunnelling or recrossing. The continuum is that of pure water at 25 °C at every temperature, which is a rough stand-in for a hot or concentrated bath, and its own entropy is counted in the energy. Bringing molecules together costs a gas's entropy here, so a barrier from the separate reactants probably grows too fast with temperature, by roughly 15 kJ/mol in 100 K, and these rates give no reliable activation energy."}, "known_errors": "These calculations missed their check against measurements, in every method. On 31 measured rates of molecules in water, ωB97M-V's barriers are 13 kJ/mol (17%) off on average, which is over a hundredfold in rate. It orders 49 of 53 clearly different pairs of molecules' rates rightly, but its differences are about as far off as the measured ones are large. Against 19 etch rates of Si, Ge and their compounds, each taken as one site's barrier, it's 27 kJ/mol (30%) off, and orders only 16 of 21 clear pairs rightly, so it doesn't predict selectivities. Its 22 activation energies are 30 kJ/mol (51%) too low on average. No molecule tested an oxidation, fluoride's attack on Si, or any bond of Si or Ge but Si–O, and nothing tested HfO₂, ZrO₂, a low-k film or any III–V compound but AlN. For Si–N bonds, ωB97M-V's barriers are 38 kJ/mol (40%) too low on average against six etch rates of silicon nitride, and they wrongly make it faster than silica in dilute HF. In our own tests, three new searches in place of the one, with an earlier and less thorough way of following them up, moved 102 barriers by 4 kJ/mol (6%) on average, 13 of them by over 10, and by at most 26. Converging and vibrating the structures again in a triple-zeta basis on every atom moved 21 smaller cases' barriers by 1.2 kJ/mol (1.4%) on average, and by at most 4. The forces leave out the grid's response. Adding it, on a finer grid, moved 34 structures' free energies by 0.3 kJ/mol on average (0.4% of a typical barrier), and by at most 3.", "separate_reactants": {"about": "The zero of every level is the cluster alone at 1 mol/L, and the etchant together with its waters at 11.1 mol/L, which is pure water's 55.3 shared among such clusters, each in the continuum.", "cluster": {"centre": "Si2", "centre's_charge": 1.8, "centre's_neighbours": [{"atoms": "Si2–N5", "group": "NH(Si), which leaves", "length_ang": 1.723, "bond_order": 0.75, "charge": -1.21, "hydrogen_bonds_accepted": 0}, {"atoms": "Si2–N1", "group": "NH₂", "length_ang": 1.705, "bond_order": 0.84, "charge": -1.05, "hydrogen_bonds_accepted": 0, "angle_from_the_leaving_atom": 107}, {"atoms": "Si2–N3", "group": "NH₂", "length_ang": 1.713, "bond_order": 0.81, "charge": -1.06, "hydrogen_bonds_accepted": 0, "angle_from_the_leaving_atom": 121}, {"atoms": "Si2–O4", "group": "OH", "length_ang": 1.667, "bond_order": 0.7, "charge": -0.92, "hydrogen_bonds_accepted": 0, "angle_from_the_leaving_atom": 100}], "highest_filled_eV": -9.376, "lowest_empty_eV": 0.776}, "etchant_with_its_waters": {"molecules": "5 H₂O", "highest_filled_eV": -11.423, "imaginary_modes_counted_as_real_per_cm": ["6i"]}}, "mechanism": "associative: the centre takes a new group, and the bond breaks afterwards", "lowest_path_found": [{"point": "the reactants' complex", "molecules": "Si₂H₉N₃O + 5 H₂O", "free_energy_at_25_C_kJ_per_mol": {"ωB97M-V": 17.1, "PBE0-D3(BJ)": 6.9, "r²SCAN-D4": 5.6, "LC-ωPBE-D3(BJ)": 12.4, "ωB97M-V in C-PCM": 27.1}, "energy_without_thermal_terms_by_ωB97M-V_kJ_per_mol": -40.5, "centre": "Si2", "centre's_charge": 1.78, "centre's_neighbours": [{"atoms": "Si2–N5", "group": "NH(Si), which leaves", "length_ang": 1.712, "bond_order": 0.78, "charge": -1.2, "hydrogen_bonds_accepted": 0}, {"atoms": "Si2–N1", "group": "NH₂", "length_ang": 1.707, "bond_order": 0.84, "charge": -1.05, "hydrogen_bonds_accepted": 0, "angle_from_the_leaving_atom": 109}, {"atoms": "Si2–N3", "group": "NH₃", "length_ang": 1.852, "bond_order": 0.52, "charge": -0.8, "hydrogen_bonds_accepted": 0, "angle_from_the_leaving_atom": 108}, {"atoms": "Si2–O4", "group": "O", "length_ang": 1.589, "bond_order": 0.94, "charge": -1.03, "hydrogen_bonds_accepted": 3, "angle_from_the_leaving_atom": 112}]}, {"point": "saddle 1", "what": "Between the two ends of its descents, Si2–O8 forms.", "unstable_mode_per_cm": "102i", "that_mode_mostly_changes": ["Si2–O8"], "free_energy_at_25_C_kJ_per_mol": {"ωB97M-V": 56.7, "PBE0-D3(BJ)": 54.5, "r²SCAN-D4": 46.7, "LC-ωPBE-D3(BJ)": 55.5, "ωB97M-V in C-PCM": 71.6}, "energy_without_thermal_terms_by_ωB97M-V_kJ_per_mol": -12.1, "centre": "Si2", "centre's_charge": 1.75, "centre's_neighbours": [{"atoms": "Si2–N5", "group": "NH(Si), which leaves", "length_ang": 1.728, "bond_order": 0.75, "charge": -1.19, "hydrogen_bonds_accepted": 0}, {"atoms": "Si2–N1", "group": "NH₃", "length_ang": 1.926, "bond_order": 0.47, "charge": -0.77, "hydrogen_bonds_accepted": 0, "angle_from_the_leaving_atom": 95}, {"atoms": "Si2–N3", "group": "NH₂", "length_ang": 1.747, "bond_order": 0.74, "charge": -1.01, "hydrogen_bonds_accepted": 1, "angle_from_the_leaving_atom": 116}, {"atoms": "Si2–O4", "group": "O", "length_ang": 1.588, "bond_order": 0.98, "charge": -1.08, "hydrogen_bonds_accepted": 2, "angle_from_the_leaving_atom": 120}, {"atoms": "Si2–O8", "group": "OH₂", "length_ang": 2.343, "bond_order": 0.18, "charge": -0.74, "hydrogen_bonds_accepted": 0, "angle_from_the_leaving_atom": 81}], "other_imaginary_modes_counted_as_real_per_cm": ["23i"]}, {"point": "intermediate 1", "what": "an adduct", "molecules": "Si₂H₁₁N₃O₂ + 4 H₂O", "free_energy_at_25_C_kJ_per_mol": {"ωB97M-V": 55.1, "PBE0-D3(BJ)": 49.9, "r²SCAN-D4": 41.6, "LC-ωPBE-D3(BJ)": 51.4, "ωB97M-V in C-PCM": 67.7}, "energy_without_thermal_terms_by_ωB97M-V_kJ_per_mol": -13.6, "centre": "Si2", "centre's_charge": 1.74, "centre's_neighbours": [{"atoms": "Si2–N5", "group": "NH(Si), which leaves", "length_ang": 1.738, "bond_order": 0.74, "charge": -1.19, "hydrogen_bonds_accepted": 0}, {"atoms": "Si2–N1", "group": "NH₃", "length_ang": 1.98, "bond_order": 0.43, "charge": -0.76, "hydrogen_bonds_accepted": 0, "angle_from_the_leaving_atom": 91}, {"atoms": "Si2–N3", "group": "NH₂", "length_ang": 1.756, "bond_order": 0.73, "charge": -1.0, "hydrogen_bonds_accepted": 1, "angle_from_the_leaving_atom": 117}, {"atoms": "Si2–O4", "group": "O", "length_ang": 1.602, "bond_order": 0.93, "charge": -1.08, "hydrogen_bonds_accepted": 2, "angle_from_the_leaving_atom": 121}, {"atoms": "Si2–O8", "group": "OH₂", "length_ang": 2.032, "bond_order": 0.31, "charge": -0.7, "hydrogen_bonds_accepted": 0, "angle_from_the_leaving_atom": 85}], "imaginary_modes_counted_as_real_per_cm": ["9i"]}, {"point": "saddle 2", "what": "Between the two ends of its descents, H22 moves from O7 to O4 and H24 moves from O8 to O7.", "unstable_mode_per_cm": "930i", "that_mode_mostly_changes": ["O7–H22", "O4–H22"], "free_energy_at_25_C_kJ_per_mol": {"ωB97M-V": 58.3, "PBE0-D3(BJ)": 47.3, "r²SCAN-D4": 36.5, "LC-ωPBE-D3(BJ)": 49.2, "ωB97M-V in C-PCM": 70.4}, "energy_without_thermal_terms_by_ωB97M-V_kJ_per_mol": -3.0, "centre": "Si2", "centre's_charge": 1.75, "centre's_neighbours": [{"atoms": "Si2–N5", "group": "NH(Si), which leaves", "length_ang": 1.735, "bond_order": 0.75, "charge": -1.19, "hydrogen_bonds_accepted": 0}, {"atoms": "Si2–N1", "group": "NH₃", "length_ang": 1.987, "bond_order": 0.43, "charge": -0.76, "hydrogen_bonds_accepted": 0, "angle_from_the_leaving_atom": 91}, {"atoms": "Si2–N3", "group": "NH₂", "length_ang": 1.751, "bond_order": 0.74, "charge": -1.0, "hydrogen_bonds_accepted": 1, "angle_from_the_leaving_atom": 118}, {"atoms": "Si2–O4", "group": "OH", "length_ang": 1.636, "bond_order": 0.81, "charge": -0.99, "hydrogen_bonds_accepted": 1, "angle_from_the_leaving_atom": 120}, {"atoms": "Si2–O8", "group": "OH₂", "length_ang": 1.915, "bond_order": 0.39, "charge": -0.72, "hydrogen_bonds_accepted": 0, "angle_from_the_leaving_atom": 88}], "other_changing_bonds": [{"atoms": "O4–H22", "length_ang": 1.191, "bond_order": 0.44}, {"atoms": "O7–H22", "length_ang": 1.238, "bond_order": 0.41}, {"atoms": "O7–H24", "length_ang": 1.517, "bond_order": 0.21}, {"atoms": "O8–H24", "length_ang": 1.037, "bond_order": 0.63}], "other_imaginary_modes_counted_as_real_per_cm": ["11i"]}, {"point": "intermediate 2", "what": "an adduct", "molecules": "Si₂H₁₁N₃O₂ + 4 H₂O", "free_energy_at_25_C_kJ_per_mol": {"ωB97M-V": -5.4, "PBE0-D3(BJ)": -5.3, "r²SCAN-D4": -13.5, "LC-ωPBE-D3(BJ)": -6.1, "ωB97M-V in C-PCM": 5.3}, "energy_without_thermal_terms_by_ωB97M-V_kJ_per_mol": -81.2, "centre": "Si2", "centre's_charge": 1.77, "centre's_neighbours": [{"atoms": "Si2–N5", "group": "NH(Si), which leaves", "length_ang": 1.742, "bond_order": 0.74, "charge": -1.19, "hydrogen_bonds_accepted": 0}, {"atoms": "Si2–N1", "group": "NH₃", "length_ang": 2.05, "bond_order": 0.38, "charge": -0.77, "hydrogen_bonds_accepted": 0, "angle_from_the_leaving_atom": 88}, {"atoms": "Si2–N3", "group": "NH₂", "length_ang": 1.756, "bond_order": 0.73, "charge": -1.0, "hydrogen_bonds_accepted": 1, "angle_from_the_leaving_atom": 119}, {"atoms": "Si2–O4", "group": "OH", "length_ang": 1.687, "bond_order": 0.69, "charge": -0.92, "hydrogen_bonds_accepted": 0, "angle_from_the_leaving_atom": 119}, {"atoms": "Si2–O8", "group": "OH", "length_ang": 1.746, "bond_order": 0.57, "charge": -0.9, "hydrogen_bonds_accepted": 1, "angle_from_the_leaving_atom": 94}]}, {"point": "saddle 3", "what": "Between the two ends of its descents, H25 moves from O9 to N5.", "unstable_mode_per_cm": "891i", "that_mode_mostly_changes": ["O9–H25", "N5–H25"], "free_energy_at_25_C_kJ_per_mol": {"ωB97M-V": 38.4, "PBE0-D3(BJ)": 26.7, "r²SCAN-D4": 16.8, "LC-ωPBE-D3(BJ)": 31.4, "ωB97M-V in C-PCM": 46.7}, "energy_without_thermal_terms_by_ωB97M-V_kJ_per_mol": -32.1, "centre": "Si2", "centre's_charge": 1.77, "centre's_neighbours": [{"atoms": "Si2–N5", "group": "NH₂(Si), which leaves", "length_ang": 1.907, "bond_order": 0.52, "charge": -1.03, "hydrogen_bonds_accepted": 0}, {"atoms": "Si2–N1", "group": "NH₂", "length_ang": 1.738, "bond_order": 0.77, "charge": -1.01, "hydrogen_bonds_accepted": 1, "angle_from_the_leaving_atom": 93}, {"atoms": "Si2–N3", "group": "NH₃", "length_ang": 2.02, "bond_order": 0.41, "charge": -0.76, "hydrogen_bonds_accepted": 0, "angle_from_the_leaving_atom": 178}, {"atoms": "Si2–O4", "group": "OH", "length_ang": 1.673, "bond_order": 0.7, "charge": -0.89, "hydrogen_bonds_accepted": 0, "angle_from_the_leaving_atom": 91}, {"atoms": "Si2–O10", "group": "OH", "length_ang": 1.672, "bond_order": 0.71, "charge": -0.92, "hydrogen_bonds_accepted": 1, "angle_from_the_leaving_atom": 94}], "other_changing_bonds": [{"atoms": "N5–H25", "length_ang": 1.227, "bond_order": 0.49}, {"atoms": "O9–H25", "length_ang": 1.296, "bond_order": 0.36}]}, {"point": "intermediate 3", "what": "an adduct", "molecules": "Si₂H₁₂N₃O₂⁺ + OH⁻ + 3 H₂O", "free_energy_at_25_C_kJ_per_mol": {"ωB97M-V": 30.4, "PBE0-D3(BJ)": 25.2, "r²SCAN-D4": 14.8, "LC-ωPBE-D3(BJ)": 25.1, "ωB97M-V in C-PCM": 35.9}, "energy_without_thermal_terms_by_ωB97M-V_kJ_per_mol": -36.0, "centre": "Si2", "centre's_charge": 1.78, "centre's_neighbours": [{"atoms": "Si2–N5", "group": "NH₂(Si), which leaves", "length_ang": 2.055, "bond_order": 0.38, "charge": -0.94, "hydrogen_bonds_accepted": 0}, {"atoms": "Si2–N1", "group": "NH₃", "length_ang": 1.953, "bond_order": 0.45, "charge": -0.77, "hydrogen_bonds_accepted": 0, "angle_from_the_leaving_atom": 180}, {"atoms": "Si2–N3", "group": "NH₂", "length_ang": 1.705, "bond_order": 0.86, "charge": -1.03, "hydrogen_bonds_accepted": 0, "angle_from_the_leaving_atom": 89}, {"atoms": "Si2–O4", "group": "OH", "length_ang": 1.664, "bond_order": 0.72, "charge": -0.94, "hydrogen_bonds_accepted": 0, "angle_from_the_leaving_atom": 91}, {"atoms": "Si2–O7", "group": "OH", "length_ang": 1.652, "bond_order": 0.7, "charge": -0.94, "hydrogen_bonds_accepted": 1, "angle_from_the_leaving_atom": 88}]}, {"point": "saddle 4", "what": "Between the two ends of its descents, H28 moves from O10 to O7.", "unstable_mode_per_cm": "428i", "that_mode_mostly_changes": ["O7–H28", "O10–H28"], "free_energy_at_25_C_kJ_per_mol": {"ωB97M-V": 27.8, "PBE0-D3(BJ)": 20.0, "r²SCAN-D4": 9.0, "LC-ωPBE-D3(BJ)": 21.4, "ωB97M-V in C-PCM": 37.0}, "energy_without_thermal_terms_by_ωB97M-V_kJ_per_mol": -30.5, "note": "By ωB97M-V, with the thermal terms, it lies under a neighbouring minimum, and so is no barrier from that side.", "centre": "Si2", "centre's_charge": 1.78, "centre's_neighbours": [{"atoms": "Si2–N5", "group": "NH₂(Si), which leaves", "length_ang": 2.049, "bond_order": 0.39, "charge": -0.94, "hydrogen_bonds_accepted": 0}, {"atoms": "Si2–N1", "group": "NH₂", "length_ang": 1.711, "bond_order": 0.85, "charge": -1.03, "hydrogen_bonds_accepted": 0, "angle_from_the_leaving_atom": 88}, {"atoms": "Si2–N3", "group": "NH₃", "length_ang": 1.995, "bond_order": 0.41, "charge": -0.76, "hydrogen_bonds_accepted": 0, "angle_from_the_leaving_atom": 176}, {"atoms": "Si2–O4", "group": "OH", "length_ang": 1.665, "bond_order": 0.69, "charge": -0.95, "hydrogen_bonds_accepted": 0, "angle_from_the_leaving_atom": 90}, {"atoms": "Si2–O10", "group": "OH", "length_ang": 1.633, "bond_order": 0.78, "charge": -0.98, "hydrogen_bonds_accepted": 1, "angle_from_the_leaving_atom": 92}], "other_changing_bonds": [{"atoms": "O7–H28", "length_ang": 1.301, "bond_order": 0.35}, {"atoms": "O10–H28", "length_ang": 1.133, "bond_order": 0.5}]}, {"point": "intermediate 4", "what": "an adduct", "molecules": "Si₂H₁₁N₃O₂ + 4 H₂O", "free_energy_at_25_C_kJ_per_mol": {"ωB97M-V": 18.5, "PBE0-D3(BJ)": 13.4, "r²SCAN-D4": 5.0, "LC-ωPBE-D3(BJ)": 14.2, "ωB97M-V in C-PCM": 32.7}, "energy_without_thermal_terms_by_ωB97M-V_kJ_per_mol": -56.9, "centre": "Si2", "centre's_charge": 1.76, "centre's_neighbours": [{"atoms": "Si2–N5", "group": "NH₂(Si), which leaves", "length_ang": 2.044, "bond_order": 0.37, "charge": -0.94, "hydrogen_bonds_accepted": 0}, {"atoms": "Si2–N1", "group": "NH₂", "length_ang": 1.744, "bond_order": 0.77, "charge": -1.01, "hydrogen_bonds_accepted": 1, "angle_from_the_leaving_atom": 89}, {"atoms": "Si2–N3", "group": "NH₃", "length_ang": 2.011, "bond_order": 0.4, "charge": -0.76, "hydrogen_bonds_accepted": 0, "angle_from_the_leaving_atom": 177}, {"atoms": "Si2–O4", "group": "OH", "length_ang": 1.67, "bond_order": 0.7, "charge": -0.95, "hydrogen_bonds_accepted": 0, "angle_from_the_leaving_atom": 89}, {"atoms": "Si2–O10", "group": "O", "length_ang": 1.605, "bond_order": 0.88, "charge": -1.06, "hydrogen_bonds_accepted": 2, "angle_from_the_leaving_atom": 90}]}, {"point": "saddle 5", "what": "Between the two ends of its descents, Si2–N5 breaks.", "unstable_mode_per_cm": "168i", "that_mode_mostly_changes": ["Si2–N5"], "free_energy_at_25_C_kJ_per_mol": {"ωB97M-V": 24.6, "PBE0-D3(BJ)": 21.4, "r²SCAN-D4": 12.1, "LC-ωPBE-D3(BJ)": 23.5, "ωB97M-V in C-PCM": 41.9}, "energy_without_thermal_terms_by_ωB97M-V_kJ_per_mol": -49.8, "centre": "Si2", "centre's_charge": 1.78, "centre's_neighbours": [{"atoms": "Si2–N5", "group": "NH₂(Si), which leaves", "length_ang": 2.415, "bond_order": 0.21, "charge": -0.97, "hydrogen_bonds_accepted": 0}, {"atoms": "Si2–N1", "group": "NH₃", "length_ang": 1.935, "bond_order": 0.45, "charge": -0.77, "hydrogen_bonds_accepted": 0, "angle_from_the_leaving_atom": 175}, {"atoms": "Si2–N3", "group": "NH₂", "length_ang": 1.741, "bond_order": 0.76, "charge": -1.01, "hydrogen_bonds_accepted": 1, "angle_from_the_leaving_atom": 84}, {"atoms": "Si2–O4", "group": "O", "length_ang": 1.586, "bond_order": 0.96, "charge": -1.07, "hydrogen_bonds_accepted": 2, "angle_from_the_leaving_atom": 86}, {"atoms": "Si2–O7", "group": "OH", "length_ang": 1.653, "bond_order": 0.74, "charge": -0.94, "hydrogen_bonds_accepted": 0, "angle_from_the_leaving_atom": 86}]}, {"point": "the products' complex", "molecules": "SiH₈N₂O₃ + SiH₅N + 3 H₂O", "free_energy_at_25_C_kJ_per_mol": {"ωB97M-V": -41.0, "PBE0-D3(BJ)": -43.8, "r²SCAN-D4": -56.1, "LC-ωPBE-D3(BJ)": -45.2, "ωB97M-V in C-PCM": -24.4}, "energy_without_thermal_terms_by_ωB97M-V_kJ_per_mol": -109.1, "centre": "Si2", "centre's_charge": 1.81, "centre's_neighbours": [{"atoms": "Si2–N5", "group": "NH₂(Si), which leaves", "length_ang": 4.022, "bond_order": 0, "charge": -1.03, "hydrogen_bonds_accepted": 1}, {"atoms": "Si2–N1", "group": "NH₃", "length_ang": 2.005, "bond_order": 0.41, "charge": -0.76, "hydrogen_bonds_accepted": 0}, {"atoms": "Si2–N3", "group": "NH₃", "length_ang": 1.961, "bond_order": 0.44, "charge": -0.77, "hydrogen_bonds_accepted": 0}, {"atoms": "Si2–O4", "group": "OH", "length_ang": 1.679, "bond_order": 0.69, "charge": -0.92, "hydrogen_bonds_accepted": 0}, {"atoms": "Si2–O8", "group": "OH", "length_ang": 1.678, "bond_order": 0.7, "charge": -0.92, "hydrogen_bonds_accepted": 0}, {"atoms": "Si2–O11", "group": "O", "length_ang": 1.605, "bond_order": 0.88, "charge": -1.05, "hydrogen_bonds_accepted": 3}]}], "barrier": {"at_25_C_kJ_per_mol": {"ωB97M-V": 58.3, "PBE0-D3(BJ)": 54.5, "r²SCAN-D4": 46.7, "LC-ωPBE-D3(BJ)": 55.5, "ωB97M-V in C-PCM": 71.6}, "range_over_the_methods_kJ_per_mol": 24.9, "that_range_as_percent_of_ωB97M-V's_barrier": 43, "by_ωB97M-V_it_runs": "from the separate reactants to saddle 2", "its_parts_by_ωB97M-V_kJ_per_mol": {"energy_in_a_vacuum": 57.5, "the_continuum": -60.5, "zero_point_energy": 7.6, "thermal_enthalpy": -5.6, "minus_T_times_entropy": 59.3}, "the_same_rise_by_the_structures'_B3LYP-D4_kJ_per_mol": 61.8}, "rates": [{"celsius": 25, "barrier_by_ωB97M-V_kJ_per_mol": 58.3, "log10_of_the_rate_per_second_in_pure_water": {"ωB97M-V": 2.6, "PBE0-D3(BJ)": 3.3, "r²SCAN-D4": 4.6, "LC-ωPBE-D3(BJ)": 3.1, "ωB97M-V in C-PCM": 0.3}}, {"celsius": 80, "barrier_by_ωB97M-V_kJ_per_mol": 69.7, "log10_of_the_rate_per_second_in_pure_water": {"ωB97M-V": 2.6, "PBE0-D3(BJ)": 3.2, "r²SCAN-D4": 4.4, "LC-ωPBE-D3(BJ)": 3.1, "ωB97M-V in C-PCM": 0.7}}, {"celsius": 160, "barrier_by_ωB97M-V_kJ_per_mol": 86.5, "log10_of_the_rate_per_second_in_pure_water": {"ωB97M-V": 2.5, "PBE0-D3(BJ)": 3.2, "r²SCAN-D4": 4.1, "LC-ωPBE-D3(BJ)": 3.1, "ωB97M-V in C-PCM": 1.1}}], "another_path": {"mechanism": "associative: the centre takes a new group, and the bond breaks afterwards", "points": ["the reactants' complex", {"point": "saddle 6", "what": "Between the two ends of its descents, Si2–O8 forms, H22 moves from O7 to O4 and H24 moves from O8 to O7.", "unstable_mode_per_cm": "940i", "that_mode_mostly_changes": ["O7–H22", "O4–H22"], "free_energy_at_25_C_kJ_per_mol": {"ωB97M-V": 58.4, "PBE0-D3(BJ)": 50.0, "r²SCAN-D4": 38.5, "LC-ωPBE-D3(BJ)": 50.4, "ωB97M-V in C-PCM": 69.1}, "energy_without_thermal_terms_by_ωB97M-V_kJ_per_mol": 2.9, "centre": "Si2", "centre's_charge": 1.74, "centre's_neighbours": [{"atoms": "Si2–N5", "group": "NH(Si), which leaves", "length_ang": 1.736, "bond_order": 0.74, "charge": -1.19, "hydrogen_bonds_accepted": 0}, {"atoms": "Si2–N1", "group": "NH₃", "length_ang": 1.947, "bond_order": 0.46, "charge": -0.77, "hydrogen_bonds_accepted": 0, "angle_from_the_leaving_atom": 92}, {"atoms": "Si2–N3", "group": "NH₂", "length_ang": 1.717, "bond_order": 0.83, "charge": -1.04, "hydrogen_bonds_accepted": 0, "angle_from_the_leaving_atom": 122}, {"atoms": "Si2–O4", "group": "OH", "length_ang": 1.651, "bond_order": 0.75, "charge": -0.95, "hydrogen_bonds_accepted": 2, "angle_from_the_leaving_atom": 117}, {"atoms": "Si2–O8", "group": "OH₂", "length_ang": 1.982, "bond_order": 0.35, "charge": -0.72, "hydrogen_bonds_accepted": 0, "angle_from_the_leaving_atom": 87}], "other_changing_bonds": [{"atoms": "O4–H22", "length_ang": 1.179, "bond_order": 0.45}, {"atoms": "O7–H22", "length_ang": 1.25, "bond_order": 0.4}, {"atoms": "O7–H24", "length_ang": 1.437, "bond_order": 0.26}, {"atoms": "O8–H24", "length_ang": 1.065, "bond_order": 0.59}]}, "intermediate 2", "saddle 3", "intermediate 3", "saddle 4", "intermediate 4", "saddle 5", "the products' complex"], "barrier_at_25_C_kJ_per_mol": {"ωB97M-V": 58.4, "PBE0-D3(BJ)": 50.0, "r²SCAN-D4": 40.5, "LC-ωPBE-D3(BJ)": 50.4, "ωB97M-V in C-PCM": 69.1}}, "other_minima": [{"point": "intermediate 5", "what": "an adduct", "molecules": "Si₂H₁₁N₃O₂ + 4 H₂O", "free_energy_at_25_C_kJ_per_mol": {"ωB97M-V": -10.0, "PBE0-D3(BJ)": -14.5, "r²SCAN-D4": -23.7, "LC-ωPBE-D3(BJ)": -15.5, "ωB97M-V in C-PCM": 9.5}, "energy_without_thermal_terms_by_ωB97M-V_kJ_per_mol": -78.5, "centre": "Si2", "centre's_charge": 1.76, "centre's_neighbours": [{"atoms": "Si2–N5", "group": "NH(Si), which leaves", "length_ang": 1.741, "bond_order": 0.75, "charge": -1.18, "hydrogen_bonds_accepted": 0}, {"atoms": "Si2–N1", "group": "NH₃", "length_ang": 1.996, "bond_order": 0.41, "charge": -0.76, "hydrogen_bonds_accepted": 0, "angle_from_the_leaving_atom": 90}, {"atoms": "Si2–N3", "group": "NH₃", "length_ang": 2.052, "bond_order": 0.38, "charge": -0.76, "hydrogen_bonds_accepted": 0, "angle_from_the_leaving_atom": 90}, {"atoms": "Si2–O4", "group": "O", "length_ang": 1.611, "bond_order": 0.87, "charge": -1.04, "hydrogen_bonds_accepted": 3, "angle_from_the_leaving_atom": 123}, {"atoms": "Si2–O11", "group": "OH", "length_ang": 1.671, "bond_order": 0.7, "charge": -0.95, "hydrogen_bonds_accepted": 0, "angle_from_the_leaving_atom": 117}]}], "net_reaction": {"about": "That bond's reaction with the neutral reagent, between separate molecules in the continuum with no explicit water, each at 1 mol/L but for water, which is pure. Against eight measured equilibria, ωB97M-V's net reactions are 28 kJ/mol (109%) too favourable for the four in which HF replaces a borate's OH, and 6 (47%) off on average for the rest.", "smiles": "N[Si](N)(O)N[SiH3] + O >> N[SiH3] + N[Si](N)(O)O", "free_energy_at_25_C_kJ_per_mol": {"ωB97M-V": -39.7, "PBE0-D3(BJ)": -37.1, "r²SCAN-D4": -42.0, "LC-ωPBE-D3(BJ)": -36.2, "CCSD(T)": -38.1, "ωB97M-V in C-PCM": -42.7}, "energy_without_thermal_terms_by_ωB97M-V_kJ_per_mol": -24.9}, "other_saddles_or_held_points": {"about": "These are the structures' own B3LYP-D4 energies, with no thermal terms, above the reactants' complex. None is on the paths above.", "list": [{"between": ["intermediate 5", "an adduct"], "is_a_saddle": true, "energy_kJ_per_mol": 1.3, "changing_bonds_ang": ["O–H 1.21", "O–H 1.22"]}, {"between": ["intermediate 2", "an adduct"], "is_a_saddle": true, "energy_kJ_per_mol": 16.7, "changing_bonds_ang": ["N–H 1.34", "O–H 1.19"]}, {"between": ["an adduct", "an adduct"], "is_a_saddle": true, "energy_kJ_per_mol": 16.9, "changing_bonds_ang": ["N–H 1.23", "O–H 1.29"]}, {"between": ["the products' complex", "an adduct"], "is_a_saddle": true, "energy_kJ_per_mol": 23.6, "changing_bonds_ang": ["Si–N 2.52"]}, {"between": ["intermediate 5", "intermediate 2"], "is_a_saddle": true, "energy_kJ_per_mol": 35.0, "changing_bonds_ang": ["N–H 1.25", "O–H 1.68", "O–H 1.26"]}, {"between": ["intermediate 4", "intermediate 2"], "is_a_saddle": true, "energy_kJ_per_mol": 39.3, "changing_bonds_ang": ["N–H 1.22", "O–H 1.31"]}, {"between": ["an adduct", "an adduct"], "is_a_saddle": true, "energy_kJ_per_mol": 43.5, "changing_bonds_ang": ["Si–O 2.66"]}, {"between": ["the reactants' complex", "intermediate 5"], "is_a_saddle": true, "energy_kJ_per_mol": 74.9, "changing_bonds_ang": ["Si–O 2.00", "N–H 1.26", "O–H 1.04", "O–H 1.26", "O–H 1.50"]}]}, "starts_in_the_search": 9428, "series": ["Si–NHSiH₃, with NH₂ or OH on the centre, in which what changes is the number of OH groups on the centre", "Si(NH₂)₂(OH)–NHSiH₃ with each etchant"], "structures_ang": {"the separate cluster": ["N -0.468 0.579 2.081", "Si -0.015 0.574 0.437", "N 1.290 1.677 0.331", "O -1.118 1.071 -0.710", "N 0.180 -1.072 -0.034", "Si -0.251 -1.839 -1.521", "H -0.494 1.441 2.620", "H -1.112 -0.114 2.453", "H 1.650 1.953 -0.581", "H 2.042 1.643 1.017", "H -1.260 2.024 -0.802", "H 0.674 -1.667 0.631", "H -1.722 -1.955 -1.709", "H 0.326 -3.207 -1.509", "H 0.279 -1.109 -2.703"], "the reactants' complex": ["N 2.457 0.620 0.981", "Si 0.893 -0.004 0.701", "N -0.153 1.438 1.204", "O 0.388 -0.374 -0.760", "N 0.602 -1.277 1.808", "Si -0.378 -2.691 1.589", "O 0.626 1.494 -2.626", "O 1.445 -2.416 -2.120", "O 0.361 3.478 -0.765", "O -2.166 -0.659 -1.359", "O -2.913 0.649 0.914", "H 2.745 1.493 0.539", "H 3.245 -0.022 1.038", "H -0.015 2.250 0.562", "H -1.168 1.196 1.169", "H -3.152 -0.030 1.563", "H 1.020 -1.181 2.734", "H 0.078 -3.508 0.435", "H -1.807 -2.360 1.355", "H -0.273 -3.503 2.826", "H 0.575 0.753 -1.951", "H 1.516 1.436 -3.003", "H 0.049 1.766 2.155", "H 1.168 -3.208 -1.637", "H -0.407 4.024 -0.989", "H 0.455 2.841 -1.519", "H -1.185 -0.562 -1.164", "H -2.321 -0.133 -2.157", "H -2.742 0.149 0.074", "H 1.057 -1.660 -1.598"], "saddle 1": ["N 2.466 0.273 -1.473", "Si 1.000 0.215 -0.225", "N 1.346 -1.419 0.288", "O 1.384 1.447 0.701", "N -0.226 0.389 -1.429", "Si -1.916 0.726 -1.317", "O 0.458 1.358 3.133", "O -0.880 -0.057 1.146", "O -1.887 -2.598 1.318", "O 0.171 3.759 0.257", "O -0.414 -3.188 -0.928", "H 2.476 1.162 -1.986", "H 2.464 -0.474 -2.179", "H 2.314 -1.727 0.181", "H 0.272 -2.541 -0.588", "H -1.471 -2.897 0.472", "H 0.105 0.373 -2.393", "H -2.756 -0.413 -0.869", "H -2.237 1.904 -0.471", "H -2.346 1.052 -2.707", "H 0.619 2.872 0.403", "H 0.885 1.462 2.221", "H -2.841 -2.608 1.151", "H -0.640 0.331 2.015", "H 3.367 0.215 -0.986", "H -0.793 -2.761 -1.711", "H -1.261 -0.956 1.304", "H -0.761 3.538 0.113", "H 1.047 -1.653 1.234", "H 0.055 2.217 3.326"], "intermediate 1": ["N 2.024 0.121 -1.619", "Si 0.664 0.174 -0.180", "N 1.211 -1.383 0.419", "O 1.192 1.549 0.450", "N -0.624 0.157 -1.348", "Si -2.304 0.481 -1.134", "O 0.115 2.127 2.707", "O -0.814 0.079 1.212", "O -1.821 -2.282 1.912", "O 1.579 3.542 -1.207", "O -0.622 -3.329 -0.312", "H 1.943 0.946 -2.221", "H 1.981 -0.701 -2.231", "H 2.156 -1.669 0.165", "H 0.085 -2.633 -0.154", "H -1.519 -2.768 1.103", "H -0.352 0.078 -2.326", "H -3.054 -0.595 -0.437", "H -2.587 1.755 -0.423", "H -2.882 0.597 -2.502", "H 2.470 3.875 -1.026", "H 0.727 1.895 3.421", "H -2.789 -2.269 1.857", "H -0.653 0.695 1.969", "H 2.970 0.150 -1.225", "H -1.080 -3.041 -1.116", "H -1.198 -0.784 1.545", "H 1.447 2.781 -0.556", "H 1.097 -1.534 1.421", "H 0.638 1.986 1.839"], "saddle 2": ["N 2.441 0.056 -0.961", "Si 0.745 0.016 0.073", "N 0.953 -1.699 0.356", "O 1.329 1.134 1.114", "N -0.143 0.518 -1.331", "Si -1.781 1.051 -1.429", "O -0.206 1.400 2.962", "O -0.912 -0.032 1.033", "O -2.457 -2.187 1.015", "O 1.898 3.491 -0.048", "O -0.972 -3.078 -1.117", "H 2.626 0.996 -1.324", "H 2.468 -0.583 -1.763", "H 1.876 -2.105 0.207", "H -0.212 -2.575 -0.702", "H -2.033 -2.614 0.229", "H 0.372 0.617 -2.204", "H -2.783 -0.018 -1.184", "H -2.099 2.179 -0.516", "H -1.981 1.533 -2.824", "H 1.204 3.614 -0.712", "H 0.641 1.355 2.061", "H -2.321 -2.809 1.746", "H -0.840 0.498 1.920", "H 3.242 -0.182 -0.367", "H -1.208 -2.568 -1.907", "H -1.485 -0.850 1.115", "H 1.675 2.622 0.387", "H 0.586 -2.057 1.238", "H -0.621 2.275 2.934"], "intermediate 2": ["N 2.034 0.559 -2.225", "Si 0.588 0.686 -0.778", "N 1.519 -0.499 0.122", "O 1.025 2.316 -0.760", "N -0.557 0.141 -1.973", "Si -2.275 0.220 -1.847", "O 0.280 2.087 2.717", "O -0.617 0.901 0.467", "O 0.515 -0.587 3.615", "O -1.345 -1.541 1.722", "O 0.139 -2.907 -0.126", "H 2.171 -0.390 -2.587", "H 2.943 0.877 -1.879", "H 2.499 -0.660 -0.105", "H 0.690 -2.069 -0.136", "H 0.469 0.370 3.399", "H -0.220 -0.162 -2.884", "H -2.847 -0.666 -0.801", "H -2.795 1.590 -1.592", "H -2.823 -0.229 -3.157", "H -0.944 -2.162 1.065", "H 0.523 2.839 -0.119", "H -0.148 -0.989 3.015", "H -0.094 1.723 1.869", "H 1.808 1.152 -3.028", "H -0.288 -2.933 -0.995", "H -0.958 0.076 0.871", "H -2.256 -1.840 1.859", "H 1.419 -0.466 1.136", "H -0.454 2.562 3.135"], "saddle 3": ["N -1.589 -0.476 0.846", "Si -0.978 0.420 -0.513", "N -2.152 -0.719 -1.698", "O -1.724 1.797 -1.098", "N 0.170 1.482 0.577", "Si 0.249 3.235 0.338", "O 2.688 -1.516 1.805", "O 0.213 -2.688 1.367", "O 2.386 0.417 0.053", "O 0.279 -0.192 -1.431", "O 0.468 -3.006 -1.412", "H -1.570 -0.046 1.768", "H -2.445 -1.019 0.754", "H -1.994 -0.516 -2.690", "H -1.942 -1.716 -1.580", "H -0.392 -1.921 1.216", "H 0.017 1.294 1.573", "H 0.633 3.514 -1.061", "H 1.321 3.742 1.234", "H -1.012 3.918 0.699", "H 0.431 -2.039 -1.572", "H 2.776 -1.116 2.682", "H 1.086 -2.279 1.577", "H -3.157 -0.606 -1.530", "H 1.300 1.040 0.390", "H 3.083 1.059 -0.148", "H 1.186 0.001 -1.066", "H 2.641 -0.741 1.163", "H -2.370 1.729 -1.815", "H 0.398 -3.051 -0.431"], "intermediate 3": ["N 1.424 -1.817 0.725", "Si -0.109 -1.024 -0.188", "N 0.018 -2.154 -1.460", "O -1.030 -1.303 1.170", "N -1.725 -0.181 -1.138", "Si -1.276 1.038 -2.379", "O 0.635 0.449 -0.273", "O 2.903 0.811 -1.681", "O -2.293 1.118 1.526", "O 0.178 1.870 1.727", "O 1.806 0.154 2.900", "H 1.266 -2.776 1.050", "H 2.273 -1.832 0.151", "H 0.734 -2.873 -1.493", "H 1.632 -1.237 1.558", "H -1.637 -0.567 1.414", "H -2.360 -0.899 -1.507", "H -2.421 1.162 -3.314", "H -0.091 0.575 -3.125", "H -1.050 2.329 -1.703", "H 0.470 1.112 0.541", "H -0.623 -2.223 -2.244", "H 2.612 0.880 -2.602", "H 2.065 0.682 -1.166", "H -2.260 0.294 -0.397", "H -2.815 1.315 2.317", "H 0.438 2.798 1.640", "H -1.372 1.529 1.676", "H 1.413 -0.092 3.750", "H 1.195 0.863 2.523"], "saddle 4": ["N -0.356 -1.148 2.323", "Si -0.358 -0.769 0.654", "N -0.837 -2.667 0.271", "O -1.774 -0.282 -0.074", "N 0.066 1.172 1.155", "Si -1.320 2.212 1.611", "O 1.137 0.567 -2.252", "O 1.450 2.810 -0.948", "O 2.520 -3.055 -0.390", "O 0.964 -0.876 -0.299", "O -1.418 1.118 -2.375", "H -0.117 -0.500 3.066", "H -0.525 -2.081 2.685", "H -1.729 -2.958 0.683", "H -0.928 -2.794 -0.741", "H 1.450 1.989 -1.528", "H 0.777 1.160 1.895", "H -2.233 1.452 2.486", "H -1.984 2.653 0.370", "H -0.796 3.390 2.344", "H -0.427 0.938 -2.439", "H 1.663 0.193 -2.972", "H 2.369 2.922 -0.664", "H -0.126 -3.335 0.584", "H 0.554 1.628 0.361", "H 2.152 -3.609 -1.094", "H 1.936 -2.249 -0.372", "H 1.075 -0.227 -1.222", "H -1.694 0.270 -0.895", "H -1.493 2.073 -2.226"], "intermediate 4": ["N -0.967 -1.098 1.881", "Si -0.692 -0.170 0.431", "N -1.440 -1.699 -0.642", "O -1.922 0.840 -0.074", "N 0.008 1.354 1.599", "Si 0.984 2.493 0.612", "O 0.540 0.264 -2.935", "O 1.530 -2.407 2.497", "O 2.950 -1.076 0.483", "O 0.685 -0.186 -0.393", "O -2.118 0.837 -2.836", "H -1.088 -0.604 2.764", "H -1.629 -1.871 1.849", "H -2.413 -1.937 -0.424", "H -1.409 -1.484 -1.643", "H 0.655 -1.989 2.301", "H -0.763 1.832 2.078", "H 0.988 3.789 1.339", "H 0.358 2.699 -0.705", "H 2.368 1.995 0.525", "H -1.146 0.687 -2.981", "H 1.088 1.041 -3.122", "H 2.124 -2.006 1.822", "H -0.886 -2.551 -0.516", "H 0.594 0.964 2.346", "H 3.280 -1.677 -0.201", "H 2.068 -0.719 0.122", "H 0.637 0.097 -1.934", "H -2.088 0.861 -1.046", "H -2.296 1.720 -3.194"], "saddle 5": ["N 2.341 -0.920 1.012", "Si 0.965 -0.006 0.004", "N 1.113 -1.121 -1.325", "O -0.203 -0.118 1.070", "N -0.654 1.092 -1.412", "Si -2.230 0.307 -1.351", "O 1.844 1.390 -0.108", "O -0.236 -3.553 -0.816", "O -1.195 2.081 2.029", "O 0.493 3.658 0.612", "O -0.950 -2.577 1.772", "H 2.098 -1.898 1.202", "H 3.266 -0.922 0.567", "H 2.042 -1.517 -1.473", "H 2.458 -0.468 1.925", "H -0.821 1.202 1.682", "H -0.677 2.034 -1.012", "H -3.079 0.724 -2.499", "H -2.907 0.693 -0.097", "H -2.050 -1.159 -1.428", "H 1.374 2.242 0.066", "H 0.748 -0.837 -2.232", "H 0.207 -2.682 -1.015", "H -1.033 -3.553 -1.367", "H -0.271 1.194 -2.355", "H -0.991 2.094 2.975", "H -0.011 4.131 -0.067", "H -0.187 3.180 1.159", "H -0.771 -3.052 0.934", "H -0.684 -1.639 1.550"], "the products' complex": ["N -0.660 -2.965 0.324", "Si -0.629 -1.186 -0.600", "N -0.798 0.526 -1.540", "O -1.880 -0.793 0.449", "N -0.061 2.650 0.469", "Si -1.474 3.391 1.143", "O 2.539 0.741 -1.413", "O -1.042 -1.913 -2.055", "O 2.674 -2.859 0.084", "O 1.339 0.393 2.058", "O 0.902 -0.932 -0.191", "H 0.039 -3.614 -0.050", "H -1.566 -3.445 0.291", "H -0.140 0.565 -2.323", "H -1.728 0.700 -1.935", "H -2.264 0.093 0.395", "H 0.618 3.273 0.029", "H -2.431 2.308 1.489", "H -1.248 4.204 2.372", "H -2.068 4.276 0.112", "H 1.154 -0.146 1.231", "H 1.893 0.124 -0.952", "H 3.491 -2.511 -0.301", "H -1.099 -2.877 -2.088", "H -0.433 -2.840 1.314", "H 2.001 -2.120 -0.027", "H 0.439 1.978 1.065", "H 0.751 0.025 2.732", "H -0.565 1.325 -0.916", "H 2.246 1.630 -1.167"], "saddle 6": ["N 0.468 -0.246 -1.981", "Si -0.766 -0.401 -0.483", "N -2.100 -0.589 -1.547", "O -0.352 1.086 0.103", "N 0.096 -1.759 0.169", "Si -0.043 -2.492 1.724", "O -1.934 1.758 1.799", "O -2.006 -0.584 1.052", "O 0.762 3.043 -1.385", "O 3.152 0.066 -0.843", "O 1.997 1.125 1.410", "H 0.466 -1.064 -2.598", "H 1.445 -0.115 -1.655", "H -2.021 -0.512 -2.557", "H 1.948 0.491 2.141", "H 0.347 2.323 -0.841", "H 0.884 -2.107 -0.376", "H 0.118 -1.538 2.853", "H -1.315 -3.230 1.939", "H 1.063 -3.485 1.819", "H 2.836 0.457 0.010", "H -1.088 1.538 0.906", "H 1.694 2.790 -1.446", "H -2.170 0.378 1.480", "H 0.247 0.565 -2.567", "H 1.096 1.098 0.982", "H -2.847 -1.055 0.954", "H 3.721 0.743 -1.235", "H -3.068 -0.592 -1.244", "H -2.631 2.310 1.417"], "intermediate 5": ["N 1.458 2.029 -0.257", "Si 0.664 0.197 -0.245", "N -0.031 -1.733 -0.215", "O -0.708 0.702 0.431", "N 0.894 0.096 -1.968", "Si 0.400 -1.023 -3.186", "O 1.116 -1.722 2.950", "O -1.481 3.173 0.860", "O -2.970 -0.032 -0.755", "O -1.222 -0.327 2.785", "O 1.942 -0.272 0.724", "H 1.475 2.393 0.699", "H 2.424 2.065 -0.598", "H -0.917 -1.860 -0.715", "H 0.620 -2.451 -0.547", "H -1.153 2.234 0.702", "H 1.346 0.911 -2.383", "H 0.746 -0.443 -4.506", "H 1.065 -2.348 -3.056", "H -1.066 -1.287 -3.142", "H -2.008 -0.885 2.691", "H 1.601 -1.457 3.746", "H -2.706 -0.390 -1.615", "H -0.964 3.493 1.612", "H 0.915 2.697 -0.812", "H 1.731 -0.852 1.491", "H -2.108 0.245 -0.322", "H -1.065 0.072 1.868", "H -0.243 -1.972 0.758", "H 0.244 -1.251 3.006"]}, "run_times": ["search by a learned potential (OrbMol-v2) plus a model of solvation (30 atoms): 1,452 s on 32 vCPUs (Intel Xeon).", "convergence of saddles, with the descents to their ends, by B3LYP-D4 in C-PCM water, in PySCF, 14 runs (30 atoms): 458 to 1,185 s each on 8 vCPUs (AMD EPYC, Intel Xeon).", "relaxation of the lowest candidates by B3LYP-D4 in C-PCM water, in PySCF, 10 runs (30 atoms): 53 to 770 s each on 8 vCPUs (AMD EPYC, Intel Xeon).", "vibrations by B3LYP-D4 in C-PCM water, in PySCF, 14 runs (30 atoms): 452 to 711 s each on 32 vCPUs (AMD EPYC, Intel Xeon).", "def2-TZVPD single points in PySCF, in four functionals in SMD water, and in ωB97M-V also in C-PCM and a vacuum, 22 runs (3 to 30 atoms): 18 to 1,326 s each on 4 vCPUs (AMD EPYC, Intel Xeon).", "search by a learned potential (OrbMol-v2) plus a model of solvation, 3 runs (11 to 15 atoms): 59 to 538 s each on 16 vCPUs (AMD EPYC, Intel Xeon).", "relaxation of the lowest candidates by B3LYP-D4 in C-PCM water, in PySCF, 5 runs (3 to 15 atoms): 17 to 186 s each on 4 vCPUs (AMD EPYC).", "vibrations by B3LYP-D4 in C-PCM water, in PySCF (15 atoms): 123 s on 16 vCPUs (AMD EPYC).", "vibrations by B3LYP-D4 in C-PCM water, in PySCF, 4 runs (3 to 15 atoms): 7 to 242 s each on 4 vCPUs (AMD EPYC).", "search by a learned potential (OrbMol-v2) plus a model of solvation, 2 runs (3 to 7 atoms): 10 to 22 s each on 4 vCPUs (AMD EPYC)."]}